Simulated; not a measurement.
{"formula": "LaSbSe", "space_group": "P4/nmm", "property": "relaxed structure and formation energy", "method": {"name": "r²SCAN+rVV10", "program": "dft", "known_error": "On compounds with a large volume per atom in our tests, it missed measured formation enthalpies by 0.06 eV per atom and volumes by 1.7% on average. Its competing phases and elements may have used any of our builds. Put on one zero, their energies agreed within 0.13 meV per atom in nine of ten, but about one magnetic run in fifty ended in another state."}, "notes": ["A learned potential took the relaxation's first steps, and DFT finished it. No distortion of lower symmetry was looked for, except any that an order of spins or orbitals brings, so the crystal may be unstable against one.", "The hull is built from a list of measured and predicted phases of these elements, in the same method. Most of those were relaxed by a learned potential and then loosely by DFT, which in a few left the potential's cell as it was.", "The formation energy is relative to double hcp La, rhombohedral Sb and trigonal Se.", "Our list of phases has no other structure of this formula, so none was compared."], "structure": {"origin_choice": 2, "cell": {"a": 4.253, "c": 9.254}, "sites": [["La", "2c", 0.25, 0.25, 0.2974], ["Sb", "2a", 0.75, 0.25, 0], ["Se", "2c", 0.25, 0.25, 0.6293]], "relaxed_in": "r²SCAN+rVV10", "before_relaxation": {"source": "a guess, made by putting other elements into another crystal's structure, and relaxing or resizing it with learned potentials", "space_group": "P4/nmm", "origin_choice": 2, "cell": {"a": 4.277, "c": 9.292}, "sites": [["La", "2c", 0.25, 0.25, 0.2965], ["Sb", "2a", 0.75, 0.25, 0], ["Se", "2c", 0.25, 0.25, 0.6305]]}}, "values": {"formation_energy_eV_per_atom": -1.765, "energy_above_hull_meV_per_atom": 0, "cohesive_energy_eV_per_atom": 5.01, "band_gap_eV": 0.0, "states_at_fermi_level_per_eV_per_atom": null, "unenhanced_sommerfeld_coefficient_mJ_per_K2_per_mol_of_atoms": null, "density_g_per_cm3": 6.74, "volume_Å3_per_atom": 27.89, "magnetic_order": "none", "formation_energy_with_spin_orbit_eV_per_atom": -1.766, "band_gap_with_spin_orbit_eV": 0.0, "states_at_fermi_level_with_spin_orbit_per_eV_per_atom": null, "dimensions_of_bonding": 3, "is_polar": false, "nearest_neighbours_Å": {"Sb–Sb": 3.01, "La–Se": 3.07}, "neighbours": {"La": "5 Se (1 at 3.07 and 4 at 3.08 Å) and 4 Sb at 3.48 Å", "Sb": "4 Sb at 3.01 Å and 4 La at 3.48 Å", "Se": "5 La (1 at 3.07 and 4 at 3.08 Å) [SeLa₅ square pyramid]"}, "lowest_mixture_of_other_formulas": [{"formula": "La2Se3", "space_group": "Pnma", "share_of_atoms": 0.556, "formation_energy_eV_per_atom": -2.356, "structure_is_by_analogy": true}, {"formula": "LaSb2", "space_group": "Cmce", "share_of_atoms": 0.333, "formation_energy_eV_per_atom": -1.043, "structure_is_from": "the Materials Project"}, {"formula": "Sb", "share_of_atoms": 0.111}], "energy_above_that_mixture_meV_per_atom": -108}, "notes_on_the_results": {"notes": ["Its filled and empty bands overlap or come close between the points of the k-mesh that was tried first. So its energy is from a series of denser meshes, the last two of which agree within 1 meV per atom.", "The values with spin–orbit coupling rest on a further run, with no atom moved. All the others leave it out. Its states at the Fermi level have no value with spin–orbit coupling, since the further runs, on their own k-points, don't agree well enough with the ground state.", "Through its 5 Se, La shares edges with 8 La, and corners with 4 La (La–Se–La 155°). That count leaves out Sb.", "The relaxed crystal is itself among the listed phases, one built by analogy with a form of CeSbSe.", "No moments survive from a start with parallel spins.", "It has no gap, as the valence and conduction bands overlap, by at least 0.24 eV.", "With spin–orbit coupling it has no gap, as the valence and conduction bands overlap by at least 0.22 eV. Without it there is none, as they overlap by at least 0.24 eV. The two overlaps come from different k-points, so a change in them needn't all be the coupling's.", "No value is given for the states at the Fermi level or the Sommerfeld coefficient, since the k-mesh may be too coarse for them."]}, "run_times": {"relaxation_and_ground_state": ["The learned potential PET-MAD, first guess at the structure, which DFT may not use (6 atoms): 12 s on 4 vCPUs (AMD EPYC).", "r²SCAN+rVV10 single point, 8 runs (6 atoms): from 10 s (256 k-points) to 2.2 min (7,938 k-points) on 4 vCPUs, summing to 6.0 min.", "r²SCAN+rVV10 relaxation, 3 runs (6 atoms): from 14 s (216 k-points, 5 steps) to 46 s (512 k-points, 4 steps) on 4 vCPUs, summing to 78 s.", "r²SCAN+rVV10 relaxation (6 atoms, 7,938 k-points, 4 steps): 36 s on 16 vCPUs (Intel Xeon).", "r²SCAN+rVV10 single point with band energies, 7 runs (6 atoms): from 9 s (128 k-points, bands at 17 k-points) to 92 s (294 k-points, bands at 416 k-points) on 4 vCPUs, summing to 3.0 min.", "r²SCAN+rVV10 single point with band energies (6 atoms, 128 k-points, bands at 417 k-points): 13 s on 16 vCPUs (AMD EPYC).", "r²SCAN+rVV10 single point with density of states (6 atoms, 128 k-points, 1,024-point k-mesh for the density of states): 23 s on 4 vCPUs (Intel Xeon).", "r²SCAN+rVV10+SOC single point with density of states (6 atoms, 128 k-points, 1,024-point k-mesh for the density of states): 38 s on 4 vCPUs (Intel Xeon).", "r²SCAN+rVV10+SOC single point with band energies (6 atoms, 128 k-points, bands at 12 k-points): 25 s on 4 vCPUs (Intel Xeon).", "Together these used 61 vCPU-minutes."]}}